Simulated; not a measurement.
{"formula": "Ba6PdPt2", "space_group": "P-31m", "property": "Bader charges", "method": {"name": "r²SCAN+rVV10, with Bader's analysis of the density", "program": "our DFT code", "known_error": "In our tests on over 100 crystals, our DFT code's and VASP's mean charges of an element differed by 0.01 e in the median, and by about 0.3 e at most, in perchlorates, where our DFT code's match a calculation with all the electrons."}, "notes": ["A Bader charge is not an oxidation state: in a salt it's usually smaller, and in an alloy it also counts how the atoms share the space.", "Our own script averages the atoms' charges, and gives any maximum of the density on a bond between two like atoms of a non-metal or metalloid to those atoms.", "Electrons between the atoms, as in an electride, count as an atom's unless the density has a maximum there.", "The values leave out spin–orbit coupling."], "values": {"mean_charges_e": {"Ba": 0.84, "Pd": -1.57, "Pt": -1.74}, "mean_basin_volumes_Å3": {"Ba": 45.8, "Pd": 42.3, "Pt": 42.9}}, "structure": {"cell": {"a": 7.867, "c": 7.513}, "sites": [["Ba", "6k", 0.3369, 0, 0.2257], ["Pd", "1a", 0, 0, 0], ["Pt", "2c", "1/3", "2/3", 0]], "relaxed_in": "r²SCAN+rVV10", "starting_structure": "a calculated one from the Alexandria database"}, "ground_state": {"method": "r²SCAN+rVV10", "program": "our DFT code", "energy_above_hull_meV_per_atom": 4, "magnetic_order": "none"}, "run_times": {"this_property": ["Our DFT code, r²SCAN+rVV10 single point with Bader charges (9 atoms, 7×7×7 k-mesh): 17 s on 16 vCPUs (AMD EPYC)."]}}